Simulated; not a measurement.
{"material": "amorphous SiO₂/largely crystalline HfO₂ with an oxide layer of 50% Sm and 50% Te", "family": "dipole layers between amorphous silica and largely crystalline hafnia", "design": {"dopant": "Sm", "codopant": "Te", "share": 50}, "added_cations_1e14_per_cm2": {"Sm": 3.63, "Te": 3.63}, "method": "Learned potentials made this structure. NEP89 quenched the two films, and PET-MAD relaxed them, and then, with every mass set to 25 u, melted the middle of the stack at 5000 K, held it at 3200 K for 4.5 ps, cooled it to 1400 K in 9 ps and then to 100 K, and relaxed it. r²SCAN in our DFT code at 500 eV (PAW, Γ point, dipole correction) then relaxed it for up to 12 steps, towards 0.12 eV/Å. Atoms tagged 0 stayed where the potentials put them, and those tagged 2 moved as one body. The undoped stacks' and crystalline oxides' values were calculated beforehand in our DFT code, with the same PAW files. A threshold shift is the vacuum step of a blank, which is the same stack with a layer of HfO₂, less this stack's. The learned potential is poor for open 4f shells, so it melted Y in place of Sm, and only the DFT relaxation tells the two apart. There Sm is trivalent, with its 4f electrons held in the core, so their levels are left out of the gap.", "check_against_measurements": "This method missed its check: for six elements, differences between mean shifts were 0.32 V off, where 0.25 was allowed and predicting no change gives 0.44. That supports a large change's direction, and not its size. The other quantities are unchecked. No measured shift was compared for Sm. No measured shift was compared for Te.", "limits": "There is no silicon channel, gate metal or fixed charge, and the layer was put at the interface by hand. The potentials have no explicit long-range electrostatics. PET-MAD's energies favour large dipoles more than r²SCAN's do, so it probably exaggerates differences between layers. The slab's free faces can set its gap. The melt's height is fixed by an assumed volume for each oxide, which the added thickness mostly repeats.", "note": "This is one small glass. Its step scatters from glass to glass by 0.6 to 1.2 V, depending on the layer, so only the mean of many is a prediction. A state's shares are as our DFT code divides it among the atoms, and another division would give other shares.", "caution": "Some of these results are doubtful; see the notes after them.", "zero_of_the_shifts": "The blank only adds HfO₂ to HfO₂, which should shift nothing, yet its vacuum step lies 0.26 ± 0.05 V from that of the stack with no layer, for an unknown cause. So the zero of these shifts is unsure by about that much, and those from the blank were mostly more negative than the measured ones.", "threshold_shift_of_all_cells_V": {"mean": -0.492, "standard_error": 0.078, "cells": 128, "mean_from_the_stack_with_no_layer": -0.228}, "r2SCAN": {"vacuum_step_hafnia_less_silica_eV": -1.736, "slab_gap_eV": 3.59, "highest_filled_state_shares": {"O": 0.95, "Si": 0.04, "Hf": 0.0, "Te": 0.0, "Sm": 0.01}, "lowest_empty_state_shares": {"O": 0.44, "Si": 0.02, "Hf": 0.04, "Te": 0.49, "Sm": 0.01}, "threshold_shift_V": 0.682, "largest_force_left_eV_per_angstrom": 0.092, "dopants": {"Sm": {"effective_coordination_number": 5.79, "oxygen_bond_angstrom": 2.332, "share_of_its_oxygens_on_Si": 0.45, "share_of_its_oxygens_on_Hf": 0.45}, "Te": {"effective_coordination_number": 3.11, "oxygen_bond_angstrom": 1.904, "share_of_its_oxygens_on_Si": 0.25, "share_of_its_oxygens_on_Hf": 0.42}}, "Si_O_Si_bridges": 42, "oxygens_on_one_Si": 12, "O_O_bonds": 0}, "structure_from_the_learned_potentials": {"cell_angstrom": [10.5, 10.5, 30.0], "elements": "O Si O O O Si Si Si Si O O Si O O Si O O Si O O O Si O O O O O Si Si Si O O O O O Si O Si O Si O O O Si Si O O O Si Si O O Si O Si O O O O O O Si O O Si O O O O O O Si Hf O O Hf O Hf O Hf O O Hf O Hf O O O O O Hf Hf Hf O O Hf O O O Hf O Hf O Hf O O O O Hf Hf Hf Hf O Hf O O O Hf O O O O O Hf O Hf O O O O Hf O O O O Hf O O O O O Hf O O Te O O O O O Sm O Sm O Te O Te Te O O Sm O O O Sm O", "tags": "0001011010000111101011011110001101000101110000011001111010000110010101112222112111222211111122212211222211112211122221122121221111122111212222111111111111111111111111", "positions_angstrom": [[9.705, 2.914, 5.398], [5.353, 4.503, 6.809], [2.316, 9.972, 5.923], [8.361, 4.122, 11.614], [0.91, 6.389, 7.738], [7.875, 7.406, 17.314], [5.262, 0.195, 11.916], [0.956, 6.766, 6.139], [1.534, 6.777, 11.954], [6.154, 0.969, 8.004], [7.594, 1.298, 5.836], [10.492, 2.656, 8.548], [0.578, 3.699, 7.453], [8.05, 8.591, 10.392], [3.996, 3.821, 9.406], [1.595, 6.901, 10.323], [2.257, 9.992, 10.272], [9.18, 1.547, 6.174], [3.828, 10.176, 12.457], [6.654, 5.392, 6.429], [9.53, 1.772, 12.251], [2.391, 9.707, 11.87], [1.204, 1.643, 8.926], [1.18, 0.12, 12.556], [7.713, 7.713, 12.896], [5.305, 10.375, 10.333], [10.116, 3.84, 13.821], [7.882, 5.614, 7.435], [3.874, 9.891, 6.459], [2.011, 6.292, 8.924], [0.11, 6.711, 12.603], [7.074, 6.139, 10.546], [5.508, 2.968, 6.292], [2.466, 5.481, 12.432], [10.183, 0.298, 5.825], [0.75, 9.684, 6.388], [4.953, 0.424, 5.756], [8.084, 7.083, 9.736], [9.308, 1.839, 7.773], [4.065, 5.238, 12.186], [10.252, 0.065, 10.352], [4.336, 4.226, 10.953], [0.666, 5.363, 5.316], [6.073, 1.426, 6.438], [3.725, 6.947, 6.622], [9.153, 5.271, 6.59], [5.13, 4.514, 8.43], [2.56, 4.661, 9.167], [9.009, 3.178, 12.863], [10.303, 4.247, 6.131], [4.221, 5.457, 6.164], [9.858, 3.469, 9.777], [1.037, 0.08, 9.343], [0.527, 9.191, 15.232], [8.694, 4.616, 10.013], [3.804, 10.355, 8.023], [9.539, 8.801, 21.038], [2.442, 7.147, 5.686], [4.506, 8.368, 6.384], [0.769, 9.697, 8.021], [0.193, 8.203, 5.922], [7.829, 8.986, 11.964], [6.612, 9.973, 12.386], [7.91, 7.113, 8.085], [4.909, 0.551, 8.973], [2.245, 8.2, 12.378], [7.689, 4.542, 8.656], [4.198, 2.145, 9.312], [3.37, 6.848, 8.218], [2.135, 0.213, 17.121], [9.422, 6.098, 9.932], [10.165, 0.341, 11.942], [0.895, 6.46, 24.245], [0.886, 2.458, 22.677], [0.895, 4.983, 22.862], [4.393, 1.206, 24.258], [6.338, 1.364, 20.032], [2.678, 9.89, 19.077], [2.644, 5.309, 24.678], [0.601, 1.99, 17.39], [3.085, 2.631, 14.062], [0.862, 1.603, 15.334], [6.142, 3.869, 23.151], [6.145, 0.057, 24.684], [0.891, 1.202, 24.257], [7.891, 10.236, 22.863], [0.686, 3.452, 19.024], [3.567, 0.799, 20.026], [4.582, 3.684, 18.977], [2.486, 7.833, 16.755], [6.12, 4.929, 18.27], [4.642, 2.344, 20.525], [7.893, 6.458, 24.248], [4.389, 7.706, 22.67], [0.893, 10.238, 22.856], [9.66, 4.822, 18.967], [2.642, 2.499, 24.632], [7.888, 2.459, 22.672], [2.269, 3.51, 17.113], [0.658, 2.263, 20.657], [6.145, 7.749, 24.625], [7.892, 1.207, 24.256], [4.394, 10.234, 22.869], [2.643, 3.867, 23.156], [9.369, 1.215, 20.61], [0.519, 6.194, 15.49], [7.831, 3.955, 19.069], [4.096, 5.772, 17.828], [6.142, 9.121, 23.153], [9.642, 9.123, 23.142], [8.392, 4.155, 15.547], [2.657, 4.476, 18.837], [0.915, 8.677, 19.028], [4.393, 6.454, 24.253], [2.636, 7.752, 24.623], [9.635, 2.503, 24.634], [7.888, 7.709, 22.663], [1.02, 7.371, 20.54], [2.747, 6.254, 20.302], [9.644, 5.314, 24.676], [4.392, 4.982, 22.862], [9.678, 3.726, 21.004], [9.643, 7.754, 24.613], [4.506, 7.539, 20.449], [4.389, 2.455, 22.672], [2.641, 9.12, 23.148], [8.084, 8.321, 18.701], [2.594, 3.389, 20.781], [9.646, 6.338, 20.297], [6.169, 8.696, 21.059], [7.821, 7.564, 20.585], [9.644, 0.059, 24.673], [6.143, 5.307, 24.676], [10.018, 3.695, 16.706], [2.602, 8.813, 20.992], [7.784, 2.53, 20.576], [2.638, 0.057, 24.676], [6.191, 6.342, 19.958], [7.892, 4.986, 22.86], [0.895, 7.708, 22.659], [6.14, 2.5, 24.627], [9.641, 3.871, 23.157], [6.161, 3.675, 21.158], [1.05, 0.878, 19.257], [1.867, 10.494, 15.22], [4.908, 6.561, 12.302], [5.047, 4.386, 13.352], [1.025, 5.942, 18.374], [5.324, 1.756, 12.387], [6.691, 4.064, 16.575], [6.908, 5.733, 12.66], [4.186, 8.607, 18.865], [9.565, 10.106, 19.136], [9.454, 1.037, 17.574], [4.929, 2.627, 14.075], [8.802, 6.034, 17.566], [4.077, 6.822, 16.228], [0.613, 7.325, 16.989], [3.287, 5.511, 15.214], [8.48, 8.217, 16.102], [9.486, 7.593, 14.231], [8.154, 5.793, 14.569], [7.731, 3.074, 13.898], [9.206, 9.682, 12.562], [1.502, 4.092, 15.057], [6.391, 6.759, 17.264]]}, "structure_after_r2SCAN": {"cell_angstrom": [10.5, 10.5, 30.0], "elements": "O Si O O O Si Si Si Si O O Si O O Si O O Si O O O Si O O O O O Si Si Si O O O O O Si O Si O Si O O O Si Si O O O Si Si O O Si O Si O O O O O O Si O O Si O O O O O O Si Hf O O Hf O Hf O Hf O O Hf O Hf O O O O O Hf Hf Hf O O Hf O O O Hf O Hf O Hf O O O O Hf Hf Hf Hf O Hf O O O Hf O O O O O Hf O Hf O O O O Hf O O O O Hf O O O O O Hf O O Te O O O O O Sm O Sm O Te O Te Te O O Sm O O O Sm O", "tags": "0001011010000111101011011110001101000101110000011001111010000110010101112222112111222211111122212211222211112211122221122121221111122111212222111111111111111111111111", "positions_angstrom": [[9.705, 2.914, 5.398], [5.353, 4.503, 6.809], [2.316, 9.972, 5.923], [8.23, 4.045, 11.528], [0.91, 6.389, 7.738], [7.459, 7.068, 17.231], [5.154, 0.158, 11.903], [0.956, 6.766, 6.139], [1.385, 6.71, 11.957], [6.154, 0.969, 8.004], [7.594, 1.298, 5.836], [10.492, 2.656, 8.548], [0.578, 3.699, 7.453], [7.973, 8.633, 10.364], [3.982, 3.814, 9.392], [1.528, 6.836, 10.329], [2.192, 9.952, 10.279], [9.18, 1.547, 6.174], [3.746, 10.071, 12.452], [6.654, 5.392, 6.429], [9.379, 1.722, 12.234], [2.291, 9.646, 11.872], [1.204, 1.643, 8.926], [1.088, 0.096, 12.546], [7.545, 7.713, 12.843], [5.238, 10.337, 10.326], [9.82, 3.723, 13.893], [7.882, 5.614, 7.435], [3.874, 9.891, 6.459], [2.011, 6.292, 8.924], [-0.048, 6.608, 12.575], [6.727, 6.328, 10.453], [5.508, 2.968, 6.292], [2.26, 5.364, 12.464], [10.183, 0.298, 5.825], [0.75, 9.684, 6.388], [4.953, 0.424, 5.756], [7.907, 7.106, 9.74], [9.308, 1.839, 7.773], [3.866, 5.161, 12.211], [10.195, 0.088, 10.326], [4.257, 4.21, 10.958], [0.666, 5.363, 5.316], [6.073, 1.426, 6.438], [3.725, 6.947, 6.622], [9.153, 5.271, 6.59], [5.13, 4.514, 8.43], [2.551, 4.658, 9.141], [8.78, 3.105, 12.831], [10.303, 4.247, 6.131], [4.221, 5.457, 6.164], [9.905, 3.484, 9.787], [1.002, 0.08, 9.344], [0.325, 9.109, 15.216], [8.699, 4.558, 9.991], [3.804, 10.355, 8.023], [9.195, 8.315, 20.972], [2.442, 7.147, 5.686], [4.506, 8.368, 6.384], [0.769, 9.697, 8.021], [0.193, 8.203, 5.922], [7.719, 8.994, 11.93], [6.536, 10.007, 12.39], [7.91, 7.113, 8.085], [4.909, 0.551, 8.973], [2.062, 8.15, 12.395], [7.689, 4.542, 8.656], [4.199, 2.143, 9.304], [3.37, 6.848, 8.218], [1.921, 0.008, 17.087], [9.214, 6.102, 10.07], [10.072, 0.314, 11.921], [0.505, 5.967, 24.181], [0.496, 1.964, 22.613], [0.504, 4.49, 22.797], [4.003, 0.713, 24.194], [5.962, 0.965, 19.891], [2.295, 9.486, 19.007], [2.254, 4.816, 24.613], [0.329, 1.725, 17.34], [3.028, 2.417, 14.117], [0.696, 1.449, 15.285], [5.752, 3.376, 23.087], [5.755, -0.436, 24.62], [0.501, 0.71, 24.193], [7.501, 9.743, 22.799], [0.374, 3.117, 19.024], [3.168, 0.362, 20.014], [4.203, 3.271, 18.88], [2.086, 7.614, 16.972], [5.733, 4.5, 18.179], [4.262, 1.91, 20.441], [7.503, 5.966, 24.184], [3.999, 7.213, 22.606], [0.503, 9.745, 22.792], [9.265, 4.382, 18.794], [2.251, 2.006, 24.568], [7.498, 1.966, 22.608], [1.929, 3.324, 17.097], [0.266, 1.847, 20.589], [5.755, 7.256, 24.561], [7.502, 0.714, 24.192], [4.004, 9.741, 22.804], [2.253, 3.374, 23.092], [8.969, 0.798, 20.502], [0.288, 5.959, 15.495], [7.426, 3.558, 18.993], [3.759, 5.57, 18.005], [5.752, 8.628, 23.089], [9.252, 8.63, 23.078], [8.151, 4.08, 15.517], [2.316, 4.166, 18.887], [0.497, 8.323, 18.976], [4.003, 5.96, 24.188], [2.246, 7.259, 24.558], [9.245, 2.01, 24.57], [7.498, 7.216, 22.599], [0.534, 6.992, 20.482], [2.305, 5.839, 20.294], [9.254, 4.821, 24.611], [4.002, 4.49, 22.798], [9.275, 3.274, 20.937], [9.253, 7.261, 24.548], [4.117, 7.092, 20.356], [3.999, 1.962, 22.608], [2.251, 8.627, 23.084], [7.608, 7.876, 18.674], [2.249, 2.974, 20.758], [9.203, 5.889, 20.172], [5.764, 8.205, 21.005], [7.435, 7.071, 20.532], [9.254, -0.434, 24.609], [5.753, 4.814, 24.612], [9.627, 3.465, 16.829], [2.21, 8.38, 20.903], [7.395, 2.125, 20.503], [2.248, -0.436, 24.612], [5.837, 5.883, 19.87], [7.502, 4.493, 22.796], [0.505, 7.215, 22.595], [5.75, 2.007, 24.562], [9.251, 3.378, 23.092], [5.766, 3.228, 21.093], [0.68, 0.509, 19.163], [1.695, 10.345, 15.186], [4.628, 6.526, 12.332], [4.79, 4.3, 13.393], [0.602, 5.648, 18.366], [5.159, 1.723, 12.336], [6.377, 3.774, 16.443], [6.685, 5.686, 12.569], [3.866, 8.241, 18.804], [9.085, 9.733, 18.922], [9.17, 0.792, 17.406], [4.863, 2.532, 14.064], [8.358, 5.662, 17.41], [3.836, 6.782, 16.493], [0.282, 7.025, 17.032], [3.212, 5.459, 15.383], [8.045, 8.042, 16.144], [9.305, 7.565, 14.237], [7.911, 5.728, 14.57], [7.439, 3.045, 13.782], [9.119, 9.646, 12.529], [1.432, 3.95, 14.968], [5.971, 6.387, 17.141]]}, "notes_on_the_results": {"known_limit": "Where our DFT code holds a lanthanide's 4f shell in the core, it uses pslibrary's PAW files with an added f projector. That projector was set by agreement with VASP, so a repeat in VASP isn't wholly independent. "}, "run_times": ["melt and quench of 2 cells with the learned potential PET-MAD, 64 runs (166 atoms): 2,149 to 7,914 s each on 4 vCPUs (AMD EPYC, Intel Xeon).", "r²SCAN relaxation in our DFT code, 128 runs (166 atoms): 129 to 959 s each on 16 vCPUs (AMD EPYC, Intel Xeon).", "HSE06 single point in our DFT code, 4 runs (166 atoms): 522 to 1,186 s each on 16 vCPUs (AMD EPYC, Intel Xeon)."]}